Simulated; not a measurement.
{"formula": "InGaO3", "space_group": "P6_3/mmc", "property": "the band gap in LAK, TASK, mTASK or HLE17, semilocal stand-ins for a hybrid", "method": {"name": "a meta-GGA made for gaps, starting from the crystal as relaxed in r²SCAN", "program": "VASP 6.6.1", "settings": {"functional": "mTASK"}, "run_in": "mTASK", "in_general": "Each meta-GGA is self-consistent on the ground state's structure and magnetic order, without spin–orbit coupling. In our tests against measured gaps, mean errors for s–p semiconductors and wide-gap insulators were: TASK +0.1 and −0.5 eV, mTASK +0.4 and +0.5, LAK −0.2 and −2.4, HLE17 −0.3 and −1.7, and r²SCAN −0.6 and −2.5. All were low for oxides with empty d shells, and TASK averaged −0.7 in oxides and fluorides. VASP gives the levels, and our own scripts find the band edges. Any check in GPAW calls Libxc through a wrapper of our own for LAK and HLE17, and makes some of its PAW files afresh."}, "structure": {"cell": {"a": 3.321, "c": 12.045}, "sites": [["In", "2a", 0, 0, 0], ["Ga", "2c", "1/3", "2/3", 0.25], ["O", "2b", 0, 0, 0.25], ["O", "4f", "1/3", "2/3", 0.0875]], "relaxed_in": "r²SCAN", "starting_structure": "a measured one from the Crystallography Open Database"}, "values": {"band_gap_in_mTASK_in_eV": 3.37, "excess_of_the_least_direct_gap_over_the_band_gap_in_mTASK_in_eV": 0.21}, "notes_on_the_results": {"notes": ["Band gap in mTASK, by VASP, on the structure that r²SCAN gave: 3.37 eV, indirect, from a point near k = (0.25, 0, 0) to Γ. The least direct gap is 3.58 eV, at Γ. Here k is in the reciprocal axes of the conventional cell.", "Band gap in r²SCAN itself, by our DFT code in the ground state: 2.22 eV, indirect, from a point near k = (0.25, 0, 0) to Γ."]}, "run_times": {"this_calculation": ["VASP, mTASK ground state and band-edge search (10 atoms, 98 k-points): 3.8 min on 16 vCPUs (AMD EPYC)."]}}